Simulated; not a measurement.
{"formula": "MgIn2O4", "space_group": "Fd-3m", "property": "refractive index and optical absorption", "method": {"name": "r²SCAN by independent particles, moved to HSE06's gap, without excitons, local fields, phonons or spin–orbit coupling", "program": "dft", "known_error": "In our tests on 54 crystals with direct gaps over 1.2 eV, it missed the refractive index measured below the gap by 3% on average, while Abbe numbers were about a quarter too high, and absorption near the edge was often only half the measured."}, "notes": ["The onsets share the error of HSE06's gap. In our tests on 31 oxides and halides of Zn, Cd, Ga, In, Ge, Sn or Sb, HSE06's gap was nearly always narrower than the measured one, by 0.55 eV on average.", "The remaining notes are on the crystal's structure and ground state.", "The gap in r²SCAN is typically 20 to 30% too narrow, by our tests."], "caution": "The crystal's structure or ground state is in some doubt; see the notes after the results.", "structure": {"origin_choice": 2, "cell": {"a": 8.944}, "sites": [["Mg", "8a", 0.125, 0.125, 0.125], ["In", "16d", 0.5, 0.5, 0.5], ["O", "32e", 0.2561, 0.2561, 0.2561]], "relaxed_in": "r²SCAN", "starting_structure": "a calculated one from the Alexandria database"}, "values": {"refractive_index_at_long_wavelengths": 1.87, "electronic_permittivity": 3.49, "refractive_index_at_589_nm": 1.91, "abbe_number": 32, "onset_of_direct_absorption_at_1_per_μm_eV": 4.29, "onset_above_band_gap_eV": 0.75, "onset_of_direct_absorption_at_10_per_μm_eV": 4.71, "direct_absorption_at_589_nm_per_μm": 0, "efficiency_of_an_ideal_solar_cell_0.5_μm_thick_by_direct_absorption_percent": 0.1}, "ground_state": {"method": "r²SCAN", "program": "dft", "energy_above_hull_meV_per_atom": 39, "magnetic_order": "none"}, "notes_on_the_results": {"notes": ["Every transition is moved up by 0.94 eV, which makes the least direct gap 3.54 eV, as in HSE06. That is also its band gap.", "The transition across r²SCAN's least direct gap, at Γ, is forbidden or nearly so: its Kane energy 2|p|²/m is under 0.01 eV. The first transition at that point whose mean Kane energy is 1 eV or more lies 0.77 eV higher.", "Direct absorption that is under 1 per μm, but can still matter in a thick piece, begins at the least direct gap of 3.54 eV.", "Up to 11 eV, the mean ε₂, smoothed, has peaks of 2.1 at 7.1 eV and 4.3 at 9.1 eV.", "The remaining notes are on the crystal's structure and ground state.", "Another structure of this formula, one from the Materials Project in space group Imma, lies 6 meV per atom below the crystal."]}, "run_times": {"this_property": ["HSE06 single point (14 atoms, 4×4×4 k-mesh): 12 s on 16 vCPUs (AMD EPYC).", "r²SCAN single point with independent-particle optics, 2 runs (14 atoms, 5×5×5 k-mesh): 7 s (1 k-point for the optics, 22 empty bands) and 56 s (40 empty bands) on 4 vCPUs (AMD EPYC).", "Together these used 7.4 vCPU-minutes."]}}